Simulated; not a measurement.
{"formula": "EuSO4", "space_group": "Pnma", "property": "orbital make-up of the electronic states", "method": {"name": "r²SCAN, with Löwdin's projections of the states", "program": "our DFT code", "known_error": "In our tests on 61 crystals, our DFT code and VASP agreed within 0.05 eV on a centre and 1 point on a share nine times in ten, but another choice of orbitals often changes a share by 10 to 60% of itself, and typically moves a centre by 0.1 eV, or by 0.3 for an early metal's d and 0.7 for a metal's p."}, "notes": ["Our DFT code projects the states on free atoms' orbitals, made orthogonal by Löwdin's method, and our own script averages over energy, so counts and shares are approximate.", "A shell's centre is the mean energy of the middle 80% of its filled states, over all its element's atoms, and its marks are the means around their 10% and 90% points. Its count includes its share of the bonds, so a formally empty shell has one too.", "Energies are from the valence-band top, and states are counted down to −12 eV. A shell may have gaps between its marks, so its centre is a mean and needn't be a level. Weight in a distant band can pull a mark far out, and the centre too.", "The shares of the highest filled and the lowest empty state are means over any states that are degenerate with them. Those within 0.3 eV can differ, since a flatter band nearby can outweigh that state.", "The d shell of Eu is wide enough to take in part of the neighbours' states, so its weight in the filled states can be too high.", "These states are calculated without spin–orbit coupling, which would split Eu 4f.", "The remaining notes are on the crystal's structure and ground state.", "r²SCAN can make the volume of a compound of divalent Eu 5% too small.", "Going by its formulas, the lowest mixture of competing phases holds more trivalent Eu than the crystal does. r²SCAN binds that ion too weakly, and so puts the crystal too low against that mixture, by up to about 100 meV per atom.", "r²SCAN puts europium's filled 4f states too high, so the real gap may be much wider than r²SCAN's.", "r²SCAN can choose the wrong magnetic order, or give one to a crystal that really has none."], "caution": "Some of these results are doubtful; see the notes after them.", "values": {"filled_shells": {"Eu 5d": {"electrons_per_atom": 0.7, "centre_eV": -8.02, "lower_mark_eV": -11.1, "upper_mark_eV": -5.4}, "Eu 4f": {"electrons_per_atom": 7.0, "centre_eV": -0.05, "lower_mark_eV": -0.1, "upper_mark_eV": 0.0}, "S 3p": {"electrons_per_atom": 1.2, "centre_eV": -10.74, "lower_mark_eV": -11.2, "upper_mark_eV": -9.5}, "O 2p": {"electrons_per_atom": 4.6, "centre_eV": -7.27, "lower_mark_eV": -10.8, "upper_mark_eV": -5.1}}, "shares_within_0.3_eV_of_the_valence_band_top_percent": {"Eu 4f": 99}, "shares_within_0.3_eV_of_the_conduction_band_bottom_percent": {"Eu 5d": 15, "O 2p": 3, "S 3p": 1, "the rest": 80}, "shares_of_the_highest_filled_state_percent": {"Eu 4f": 98, "O 2p": 1}, "shares_of_the_lowest_empty_state_percent": {"Eu 5d": 9, "O 2p": 2, "S 3p": 1, "the rest": 89}, "other_spins_edge_below_the_valence_band_top_eV": 4.86, "other_spins_edge_above_the_conduction_band_bottom_eV": 0.4, "top_and_bottom_have_opposite_spins": false}, "structure": {"cell": {"a": 8.35, "b": 5.353, "c": 6.881}, "sites": [["Eu", "4c", 0.184, 0.25, 0.1569], ["S", "4c", 0.0632, 0.25, 0.6842], ["O", "4c", 0.1961, 0.25, 0.5424], ["O", "4c", 0.406, 0.25, 0.9099], ["O", "8d", 0.0783, 0.0248, 0.8107]], "relaxed_in": "r²SCAN", "starting_structure": "a calculated one from the Materials Project"}, "ground_state": {"method": "r²SCAN", "program": "our DFT code", "energy_above_hull_meV_per_atom": 0, "magnetic_order": "ferromagnetic", "kind_of_order_is_decided_in_this_method": false}, "notes_on_the_results": {"notes": ["What a shell has below the lowest energy that is counted, as in the 2s bands of N, O and F, is left out, so its count can be short. That limit may run through a band here, so the marks and centres of S 3p and O 2p may depend on it.", "The rest of the states lies in shells that aren't named, such as most elements' outer s, or in no orbital, as between the atoms. At the conduction-band bottom it is so large that the named shells are a poor description. Most metals' empty p shells aren't projected on, so their neighbours' counts and shares take in part of that weight.", "The remaining notes are on the crystal's structure and ground state.", "The magnetic order is undecided, since the lowest states are too close to rank with confidence.", "The gap depends on the order: in r²SCAN and on the same k-points, another state, with a net moment of 3.5 μB per formula unit, has a gap that is 0.09 eV wider."]}, "run_times": {"this_property": ["Our DFT code, r²SCAN single point with density of states (24 atoms, 60 k-points, 616-point k-mesh for the density of states, spin-polarised): 60 s on 16 vCPUs (AMD EPYC)."]}}